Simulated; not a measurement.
{"formula": "PaPuO6", "space_group": "I4/m", "property": "refractive index and optical absorption", "method": {"name": "r²SCAN by independent particles, moved to HSE06's gap, without excitons, local fields, phonons or spin–orbit coupling", "program": "dft", "known_error": "We have no test on magnets, and in our tests on 54 other crystals with direct gaps over 1.2 eV, it missed the refractive index measured below the gap by 3% on average."}, "notes": ["Spin–orbit coupling, which is left out, splits a partly filled f shell, and may change the gap and this spectrum markedly.", "The onsets share the error of HSE06's gap. We have no test on such magnets, and in our tests on four magnetic dioxides of actinides HSE06 missed the measured gap by 0.3 eV on average.", "The remaining notes are on the crystal's structure and ground state.", "Few compounds of Pa have been made, so a missing competing phase is likelier than usual.", "A partly filled 5f shell has several states in r²SCAN, and a calculation can end in one that is up to 0.1 eV per atom above the lowest, with another gap and another ranking of the magnetic orders.", "r²SCAN puts the filled 5f levels of plutonium too high and the empty ones too low, so the real gap may be much wider than r²SCAN's, as it was by 1.5 to 2 eV in our tests of three dioxides.", "With spin–orbit coupling a gap in r²SCAN is usually too narrow, so it needn't be nearer the real one than the gap without.", "r²SCAN can choose the wrong magnetic order, or give one to a crystal that really has none."], "caution": "Some of these results are doubtful; see the notes after them.", "values": {"refractive_index_at_long_wavelengths": 2.17, "electronic_permittivity": 4.72, "refractive_index_at_589_nm": 2.31, "refractive_index_at_589_nm_by_polarisation": {"across c": 2.32, "along c": 2.29}, "birefringence_at_long_wavelengths": 0.043, "birefringence_at_589_nm": 0.035, "abbe_number": null, "onset_of_direct_absorption_at_1_per_μm_eV": 3.16, "onset_above_band_gap_eV": 0.55, "onset_of_direct_absorption_at_10_per_μm_eV": 3.46, "direct_absorption_at_589_nm_per_μm": 0, "efficiency_of_an_ideal_solar_cell_0.5_μm_thick_by_direct_absorption_percent": 3.2}, "structure": {"cell": {"a": 5.867, "c": 8.359}, "sites": [["Pa", "2a", 0, 0, 0], ["Pu", "2b", 0, 0, 0.5], ["O", "4e", 0, 0, 0.2345], ["O", "8h", 0.2363, 0.3129, 0]], "relaxed_in": "r²SCAN", "starting_structure": "a calculated one from the Alexandria database"}, "ground_state": {"method": "r²SCAN", "program": "dft", "energy_above_hull_meV_per_atom": 129, "magnetic_order": "antiferromagnetic"}, "notes_on_the_results": {"notes": ["Every transition is moved up by 1.10 eV, which makes the least direct gap 2.65 eV, as in HSE06. The band gap in HSE06 is 2.61 eV, and without phonons nothing is absorbed between the two.", "The transition across r²SCAN's least direct gap is forbidden or nearly so: its Kane energy 2|p|²/m is under 0.01 eV. The first transition at that point whose mean Kane energy is 1 eV or more lies 1.43 eV higher.", "Direct absorption that is under 1 per μm, but can still matter in a thick piece, begins at the least direct gap of 2.65 eV.", "Some polarisation reaches 1 per μm at 3.03 eV, and at 3.25 eV all of them do, a spread of 0.22 eV. By axis, it is first reached at 3.22 eV across c and 3.03 eV along c.", "Up to 10 eV, the mean ε₂, smoothed by 0.1 eV, has peaks of 7.1 at 3.8 eV, 4.6 at 6.4 eV and 5.5 at 7.4 eV.", "The mean index rises by 0.1297 from 656 to 486 nm, for an Abbe number of 10.1, which doesn't count, since the crystal absorbs at or near those wavelengths.", "Sunlight (AM1.5G) offers 5.0 mA/cm² above the band gap of 2.61 eV, of which a film 500 nm thick on a mirror, with no reflection at its front, absorbs 1.5. With only the radiative loss of a perfect absorber with that gap, a film's efficiency would be 3.2%.", "In a magnet one shift for all transitions is crude, and those within an ion's own shell, which colour many such crystals, are missing. With Pa and Pu, spin–orbit coupling could lower the edge by anything from almost nothing to about 1.2 eV, and no value from this spectrum is corrected for that. If p, d or f levels of Pa and Pu form a band edge, spin–orbit coupling mixes them, which can brighten a weak or forbidden transition, though not one that parity forbids, and can shrink the spread between polarisations. r²SCAN misplaces the f levels of Pa and Pu, so the transitions from or to them are unreliable.", "The order of its spins splits polarisations that the given structure makes alike, so the spread of the onsets is unsure, and the birefringence may owe something to that order.", "The remaining notes are on the crystal's structure and ground state.", "The ground state's moments on plutonium are the spins alone, without the orbital moments that spin–orbit coupling brings. The real moments on plutonium, and their order, may be quite different, or they may vanish."]}, "run_times": {"this_property": ["HSE06 single point with band energies, 2 runs (16 atoms, 24 k-points, bands at 4 k-points, spin-polarised): 6.7 to 8.3 min each on 16 vCPUs (Intel Xeon).", "PBEsol+U single point, 2 runs (16 atoms, 12 k-points, spin-polarised): 38 to 54 s each on 4 vCPUs (Intel Xeon).", "PBEsol+U search for the lowest filling of the orbitals (16 atoms, 12 k-points, spin-polarised, light settings): 62 s on 4 vCPUs (Intel Xeon).", "r²SCAN single point with independent-particle optics, 2 runs (16 atoms, 256 k-points, spin-polarised): 3.8 min (1 k-point for the optics, 73 empty bands) and 45 min (106 empty bands, k·p interpolation between the k-points) on 16 vCPUs (Intel Xeon).", "Together these used 17 vCPU-hours."]}}